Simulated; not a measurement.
{"formula": "TaVP", "space_group": "P-62m", "property": "plasma frequency and Fermi velocity", "method": {"name": "r²SCAN", "program": "The DFT code and BoltzTraP2 26.3.1", "known_error": "In our tests on 28 metals, its plasma frequencies missed the measured ones by 13% in the median and were mostly too high, most of all in the magnets Fe and FeSn, at 1.7 and 2.6 times the measured."}, "notes": ["BoltzTraP2 interpolated the bands from 360 irreducible k-points. The sums over the Fermi surface are at 300 K, without spin–orbit coupling. The plasma frequency is Drude's, unscreened. All electrons are taken to have one mean free path λ, which isn't calculated. Correlations that make electrons heavier are left out."], "caution": "The crystal's structure or ground state is in some doubt; see the notes after the results.", "structure": {"cell": {"a": 6.557, "c": 3.322}, "sites": [["Ta", "3f", 0.4054, 0, 0], ["V", "3g", 0.7469, 0, 0.5], ["P", "1a", 0, 0, 0], ["P", "2d", "1/3", "2/3", 0.5]], "relaxed_in": "r²SCAN", "starting_structure": "a calculated one from the Open Quantum Materials Database"}, "values": {"plasma_frequency_eV": 2.15, "rms_fermi_velocity_1e5_m_per_s": 2.61, "resistivity_times_mean_free_path_1e-16_ohm_m2": 29.7, "lowest_plasma_frequency_eV": 1.98, "highest_plasma_frequency_eV": 2.44, "resistivity_times_mean_free_path_along_best_axis_1e-16_ohm_m2": 20.9, "resistivity_times_mean_free_path_along_worst_axis_1e-16_ohm_m2": 37.5}, "ground_state": {"method": "r²SCAN", "program": "dft", "energy_above_hull_meV_per_atom": 22, "magnetic_order": "none"}, "notes_on_the_results": {"notes": ["The plasma frequency is 1.98 eV in the ab plane and 2.44 along c, with a root mean square of 2.15. On their own k-mesh, these sums have 0.36 states per eV and atom at the Fermi level.", "The resistivity times λ is 37.5 × 10⁻¹⁶ Ω m² in the ab plane and 20.9 along c, with a harmonic mean of 29.7.", "The remaining notes are on the crystal's structure and ground state.", "The crystal lies 22 meV per atom above another structure of this formula, one from the Materials Project in space group Pnma."]}, "run_times": {"this_property": ["r²SCAN single point with band energies, 2 runs (9 atoms, 432 k-points): 15 s (bands at 64 k-points) and 22 s (bands at 154 k-points) on 4 vCPUs (AMD EPYC).", "r²SCAN single point with band energies, 3 runs (9 atoms, 432 k-points): from 12 s (bands at 320 k-points) to 20 s (bands at 360 k-points) on 16 vCPUs, summing to 44 s.", "BoltzTraP2, band interpolation and Boltzmann transport, 3 runs (9 atoms, 6 bands): from 3 s (64 irreducible k-points) to 4 s (360 irreducible k-points) on 4 vCPUs (AMD EPYC), summing to 11 s.", "Together these used 15 vCPU-minutes."]}}